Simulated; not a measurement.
{"formula": "KReOBr4", "space_group": "C2/m", "property": "Bader charges", "method": {"name": "r²SCAN+rVV10, with Bader's analysis of the density", "program": "our DFT code", "known_error": "In our tests on over 100 crystals, our DFT code's and VASP's mean charges of an element differed by 0.01 e in the median, and by about 0.3 e at most, in perchlorates, where our DFT code's match a calculation with all the electrons."}, "notes": ["A Bader charge is not an oxidation state: in a salt it's usually smaller, and in an alloy it also counts how the atoms share the space.", "Our own script averages the atoms' charges, and gives any maximum of the density on a bond between two like atoms of a non-metal or metalloid to those atoms.", "Electrons between the atoms, as in an electride, count as an atom's unless the density has a maximum there.", "The values leave out spin–orbit coupling.", "The remaining notes are on the crystal's structure and ground state.", "Without a U, r²SCAN+rVV10 can turn an insulating oxide or halide with moments into a metal.", "The magnetic orders were compared without spin–orbit coupling, which is strong on Re, and can change which is lowest.", "r²SCAN+rVV10 can give a metal moments that are too large, or that the real one lacks, and can choose the wrong order."], "values": {"mean_charges_e": {"K": 0.83, "Re": 1.99, "O": -1.0, "Br": -0.46}, "mean_basin_volumes_Å3": {"K": 19.9, "Re": 12.9, "O": 12.8, "Br": 33.5}}, "structure": {"cell": {"a": 13.196, "b": 3.758, "c": 7.596, "beta": 107.45}, "sites": [["K", "2a", 0, 0, 0], ["Re", "2d", 0, 0.5, 0.5], ["O", "2c", 0, 0, 0.5], ["Br", "4i", 0.3555, 0, 0.1954], ["Br", "4i", 0.3609, 0, 0.6629]], "relaxed_in": "r²SCAN+rVV10", "starting_structure": "a calculated one, made by putting other elements into a structure from the Materials Project or the Crystallography Open Database and relaxing it with the learned potential PET-OMat"}, "ground_state": {"method": "r²SCAN+rVV10", "program": "our DFT code", "energy_above_hull_meV_per_atom": 18, "magnetic_order": "antiferromagnetic"}, "run_times": {"this_property": ["Our DFT code, r²SCAN+rVV10 single point with Bader charges (14 atoms, 300 k-points, spin-polarised): 70 s on 16 vCPUs (Intel Xeon)."]}}